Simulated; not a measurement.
{"formula": "Cd3P2", "space_group": "P4_2/nmc", "property": "relaxed structure and ground state", "method": {"name": "optB88-vdW", "program": "VASP 6.6.1", "in_general": "The crystal is relaxed with density functional theory in VASP, a plane-wave PAW code, using optB88-vdW, a nonlocal van der Waals functional, with spin. DFT starts from a learned potential's guess (PET-MAD or PET-OMat) where that lies near the starting structure, and from the starting structure too where the guess goes far. A few collinear magnetic orders are tried wherever a moment survives, and the relaxation keeps the starting symmetry unless such an order lowers it. All this is at 0 K, for perfectly ordered crystals, without zero-point energy, spin–orbit coupling or a Hubbard U. VASP gives the energies, forces and stresses, and our own optimiser moves the atoms and the cell, with the stress corrected for the finite cutoff.", "caveats": ["This is the tetragonal Cd₃P₂, of the Zn₃P₂ type. It has also been described as cubic."]}, "structure": {"origin_choice": 2, "cell": {"a": 8.847, "c": 12.429}, "sites": [["Cd", "8g", 0.25, 0.0415, 0.1335], ["Cd", "8g", 0.25, 0.5078, 0.4024], ["Cd", "8g", 0.25, 0.5356, 0.8495], ["P", "4c", 0.75, 0.25, 0.01], ["P", "4d", 0.25, 0.25, 0.4914], ["P", "8f", 0.0081, 0.9919, 0.25]], "relaxed_in": "optB88-vdW", "starting_structure": "a calculated one from the Materials Project", "before_relaxation": {"space_group": "P4_2/nmc", "origin_choice": 2, "cell": {"a": 8.803, "c": 12.35}, "sites": [["Cd", "8g", 0.25, 0.0389, 0.1323], ["Cd", "8g", 0.25, 0.5069, 0.4002], ["Cd", "8g", 0.25, 0.5353, 0.8505], ["P", "4c", 0.75, 0.25, 0.0078], ["P", "4d", 0.25, 0.25, 0.4909], ["P", "8f", 0.0075, 0.9925, 0.25]]}}, "values": {"volume_Å3_per_atom": 24.32, "density_g_per_cm3": 5.45, "formation_energy_eV_per_atom": -0.061, "band_gap_eV": 0.0, "magnetic_order": "none"}, "notes_on_the_results": {"notes": ["Relaxed Cd₃P₂: space group P4_2/nmc, 40 atoms in the primitive cell, 24.32 Å³ per atom, 5.45 g/cm³", "Neighbours: Cd1 has 4 P (1 at 2.55, 2 at 2.62 and 1 at 3.14 Å) [CdP₄ tetrahedron, uneven bonds, angles 100 to 120°]. Cd2 has 4 P (1 at 2.53, 1 at 2.54 and 2 at 2.86 Å, the nearest two 122° apart) [CdP₄ tetrahedron, uneven bonds, angles 97 to 122°]. Cd3 has 4 P (1 at 2.58, 2 at 2.63 and 1 at 3.08 Å) [CdP₄ tetrahedron, uneven bonds, angles 99 to 121°]. P1 has 6 Cd (2 at 2.53, 2 at 2.58 and 2 at 3.14 Å). P2 has 6 Cd (2 at 2.54, 2 at 2.55 and 2 at 3.08 Å). P3 has 6 Cd (2 at 2.62, 2 at 2.63 and 2 at 2.86 Å). The shortest Cd–Cd distance is 3.37 Å.", "Formation energy: −0.061 eV per atom, from hcp Cd (space group P6_3/mmc) and black P (space group Cmce; measured enthalpies usually start from red P or else from white P, which lies higher).", "Magnetism: no moments. No lower state came from starting with parallel spins.", "Band gap (optB88-vdW): none, or under 0.05 eV, as the valence and conduction bands touch or nearly do. The density of states at the Fermi level, averaged over about 0.1 eV, is under 0.02 per eV per atom."]}, "run_times": {"this_calculation": ["The learned potential PET-MAD, first guess at the structure, which DFT may not use (40 atoms): 13 s on 4 vCPUs (AMD EPYC).", "VASP, optB88-vdW single point, 4 runs (40 atoms): from 2.8 min (4 k-points, spin-polarised, light settings) to 9.5 min (64 k-points) on 32 vCPUs (Intel Xeon), summing to 24 min.", "The learned potential PET-OMat, finite-difference Hessian to precondition DFT's relaxation (40 atoms): 9 s on 4 vCPUs (Intel Xeon).", "VASP, optB88-vdW relaxation (40 atoms, 36 k-points, 3 steps): 14 min on 32 vCPUs (Intel Xeon).", "VASP, optB88-vdW single point with band energies (40 atoms, 64 k-points, bands at 108 k-points): 28 min on 32 vCPUs (AMD EPYC).", "Together these used 35 vCPU-hours."]}}